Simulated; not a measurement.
{"formula": "FeCu4Al5", "space_group": "P4/mmm", "property": "altermagnetism and spin splitting", "method": {"name": "r²SCAN", "program": "dft", "known_error": "Its classing of a given order agreed with a second analysis for all 137 antiferromagnets in our tests, so it is as sure as the calculated order and structure."}, "notes": ["In the calculated order, spins are opposed in all of the Fe–Fe pairs at 2.94 Å and in none at 4.16 Å. The real crystal's pattern can be another.", "The remaining notes are on the crystal's structure and ground state.", "r²SCAN puts the magnetic metals Cr, Fe and Co too low in energy beside many of their compounds, so one that has been made can seem unstable, most of all where that element is among its competing phases.", "r²SCAN can give a metal moments that are too large, or that the real one lacks, and can choose the wrong order."], "structure": {"cell": {"a": 2.94, "c": 14.63}, "sites": [["Fe", "1a", 0, 0, 0], ["Cu", "2g", 0, 0, 0.1954], ["Cu", "2g", 0, 0, 0.4002], ["Al", "1d", 0.5, 0.5, 0.5], ["Al", "2h", 0.5, 0.5, 0.0905], ["Al", "2h", 0.5, 0.5, 0.2964]], "relaxed_in": "r²SCAN", "starting_structure": "a calculated one from the Alexandria database"}, "values": {"is_altermagnet": false, "largest_spin_moment_within_a_sphere_μB": 1.0}, "ground_state": {"method": "r²SCAN", "program": "dft", "energy_above_hull_meV_per_atom": 35, "magnetic_order": "antiferromagnetic"}, "notes_on_the_results": {"notes": ["It isn't an altermagnet, since a translation takes one spin's atoms to the other's, which makes the two spins' bands the same at every k-point. None of the orders that were searched is one."]}}